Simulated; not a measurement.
{"formula": "BaCu9Sn4", "space_group": "I4/mcm", "property": "Mössbauer parameters", "of": {"nucleus": "119Sn"}, "method": {"name": "r²SCAN", "program": "dft", "known_error": "In our tests its isomer shifts missed 27 measured ones by 0.12 mm/s on average, and its splittings were typically a quarter off, and too large for tin(II)."}, "notes": ["The parameters are for atoms at rest. Velocities are for the γ ray of 23.87 keV. The splitting has the sign of eQVzz, for the excited level's tabulated quadrupole moment Q of −132 mb (Stone, IAEA, INDC(NDS)-0833, 2021).", "The isomer shift is against CaSnO₃ or SnO₂, from the density at the nucleus by a straight line that is fitted to the measured shifts of 27 sites. How well it ranks similar crystals hasn't been tested.", "Spin–orbit coupling is left out, which can move the gradients at and beside Sn. In our tests it moved some heavy elements' by next to nothing, and Bi's in Bi₂Se₃ by over half."], "structure": {"cell": {"a": 8.674, "c": 12.498}, "sites": [["Ba", "4a", 0, 0, 0.25], ["Cu", "4d", 0, 0.5, 0], ["Cu", "16k", 0.0554, 0.2051, 0], ["Cu", "16l", 0.1075, 0.6075, 0.3263], ["Sn", "16l", 0.1844, 0.6844, 0.1242]], "relaxed_in": "r²SCAN", "starting_structure": "a calculated one from the Materials Project"}, "values": {"sites": {"Sn": {"isomer_shift_mm_per_s": 1.65, "quadrupole_splitting_mm_per_s": -0.94, "Vzz_1e21_V_per_m2": 11.0, "asymmetry": 0.48, "Vzz_axis": "at 64° to its shortest bond (to Cu)"}}}, "ground_state": {"method": "r²SCAN", "program": "dft", "energy_above_hull_meV_per_atom": 0, "magnetic_order": "none"}, "notes_on_the_results": {"notes": ["By Löwdin's projections, Sn's valence shell holds 1.46 s and 3.28 p electrons, of which the p orbital along the axis of Vzz holds 0.96 electrons, and the two across it 1.16 each on average. These counts move charge from anions to cations, so they compare only between sites with like neighbours, and to about 0.03 electron. In our tests such counts followed large changes of a gradient, but not always those of about 10%. In a few test crystals an s electron was worth about +3.6 mm/s of shift, and a p electron −0.4."]}, "run_times": {"this_property": ["r²SCAN single point with electric field gradients, 2 runs (28 atoms): 26 s (5×5×5 k-mesh) and 28 s (6×6×6 k-mesh) on 16 vCPUs (AMD EPYC).", "r²SCAN single point (28 atoms, 200 k-points): 43 s on 16 vCPUs (AMD EPYC).", "Together these used 26 vCPU-minutes."]}}